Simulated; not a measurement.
{"formula": "CuSiO3·H2O", "space_group": "R-3", "property": "band gap and magnetic moments under pressure", "method": {"name": "r²SCAN, from cells of slightly less and more volume with the shape and atoms relaxed, at 0 K", "program": "dft", "known_error": "In our tests of r²SCAN on nine mostly stiff crystals without moments, the gap's dE/d ln V was on average 1.0 eV from the measured one and its dE/dP 7 meV per GPa, though a soft crystal's error per GPa can be many times that, and those tests say nothing of a magnet's slopes."}, "notes": ["The remaining notes are on the crystal's structure and ground state.", "r²SCAN can choose the wrong magnetic order, or give one to a crystal that really has none."], "caution": "Some of these results are doubtful; see the notes after them.", "structure": {"cell": {"a": 14.58, "c": 7.756}, "sites": [["Cu", "18f", 0.0033, 0.406, 0.4357], ["H", "18f", 0.0279, 0.1521, 0.9547], ["H", "18f", 0.0615, 0.887, 0.1914], ["Si", "18f", 0.0415, 0.8243, 0.5414], ["O", "18f", 0.0189, 0.7191, 0.4357], ["O", "18f", 0.0443, 0.8626, 0.0726], ["O", "18f", 0.0656, 0.5584, 0.3821], ["O", "18f", 0.0716, 0.1806, 0.4166]], "relaxed_in": "r²SCAN", "starting_structure": "a measured one from the Crystallography Open Database"}, "values": {"gap_slope_with_pressure_meV_per_GPa": 5.4, "gap_slope_with_log_volume_eV": -0.54, "least_direct_gap_slope_with_log_volume_eV": -0.46, "log_moment_slope_with_log_volume": -0.02, "hydrostatic_bulk_modulus_GPa": 99.6}, "ground_state": {"method": "r²SCAN", "program": "dft", "energy_above_hull_meV_per_atom": 22, "band_gap_eV": 1.84, "magnetic_order": "antiferromagnetic"}, "notes_on_the_results": {"notes": ["With 2% less and more volume (steps of 0.02 in ln V), and the shape and atoms relaxed, in the same magnetic order, the pressure changes by +2.06 and −1.93 GPa, which is a bulk modulus of 99.6 GPa. Each 1% of volume changes a by 0.34% and c by 0.32%.", "The r²SCAN gap changes by +9 meV when squeezed and by −13 meV when stretched, so dE/d ln V is −0.54 eV and dE/dP is 5.4 meV per GPa.", "The least direct gap changes by +8 meV when squeezed and by −11 meV when stretched, so its dE/d ln V is −0.46 eV and its dE/dP is 4.7 meV per GPa.", "The integral of the spin density's size, which is 0.12 μB per atom, changes by +0.03% when squeezed and by −0.05% when stretched, so d ln m/d ln V is −0.02.", "A slope of under 1 eV in the volume is within the method's error, so even its sign is unsure.", "The remaining notes are on the crystal's structure and ground state.", "Without a U, the gap in r²SCAN of a compound with moments on an open d shell can be several times too narrow."]}, "run_times": {"this_property": ["r²SCAN relaxation in a fixed cell, 5 runs (96 atoms, 54 k-points, spin-polarised): from 32 s (1 step) to 96 s (7 steps) on 16 vCPUs (AMD EPYC), summing to 4.7 min.", "r²SCAN single point with band energies, 3 runs (96 atoms, 54 k-points, bands at 30 k-points, spin-polarised): 48 to 67 s each on 16 vCPUs (AMD EPYC), summing to 3.0 min.", "Together these used 2.0 vCPU-hours."]}}